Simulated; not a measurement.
{"formula": "UBr2Cl2", "space_group": "C2/m", "property": "phonon spectrum", "method": {"name": "harmonic phonons by finite displacements in r²SCAN+rVV10", "program": "The DFT code for the forces and phonopy 4.13 for the interpolation, with our own scripts for the force constants and sums", "known_error": "In our tests of r²SCAN on magnetic insulators, mostly with a U, the highest optical frequency at Γ, without any longitudinal shift, was typically 1% from the measured one and at worst 35% (17 crystals), and the entropy, which lacks the spins' part, up to 22% too low (4)."}, "notes": ["The force constants are from frozen waves at 6 distinct wavevectors, on a superlattice that is at least 13 Å across.", "The LO–TO splitting is from Born charges and ε∞ found by perturbation theory with PBEsol+U, on the crystal as relaxed in PBEsol+U, with a U of 4 eV on uranium, so the longitudinal modes and the highest frequency are less sure than the rest.", "The optical frequencies at Γ are without the shift of the longitudinal modes.", "The sums over the modes are given whether or not the crystal survives to each temperature, and leave out anharmonicity, thermal expansion and the spins' part.", "An instability between the calculated wavevectors could be missed, as could a weak one to a uniform strain.", "The Debye temperature is that of a Debye spectrum with the same mean frequency, and can lie far from the usual one, which rests on the sound waves.", "A negative frequency is an imaginary one.", "Wavevectors q are in the reciprocal axes of the conventional cell.", "The vibrations are calculated without spin–orbit coupling, which can shift them with such heavy atoms.", "The remaining notes are on the crystal's structure and ground state.", "A partly filled 5f shell has several states in r²SCAN, and a calculation can end in one that is up to 0.1 eV per atom above the lowest, with another gap and another ranking of the magnetic orders.", "The ground state's moments on uranium are the spins alone, without the orbital moments that spin–orbit coupling brings. The real moments on uranium, and their order, may be quite different, or they may vanish.", "r²SCAN puts the filled 5f levels of uranium too high and the empty ones too low, so the real gap may be much wider than r²SCAN's, as it was by 1.5 to 2 eV in our tests of three dioxides.", "With spin–orbit coupling a gap in r²SCAN+rVV10 is usually too narrow, so it needn't be nearer the real one than the gap without.", "r²SCAN+rVV10 can choose the wrong magnetic order, or give one to a crystal that really has none."], "caution": "Some of these results are doubtful; see the notes after them.", "structure": {"cell": {"a": 10.809, "b": 8.36, "c": 6.999, "beta": 93.23}, "sites": [["U", "4i", 0.2012, 0, 0.4342], ["Br", "4i", 0.0576, 0, 0.7558], ["Br", "4i", 0.3397, 0, 0.1336], ["Cl", "8j", 0.1387, 0.3077, 0.3504]], "relaxed_in": "r²SCAN+rVV10", "starting_structure": "a calculated one, made by putting other elements into a structure from the Materials Project or the Crystallography Open Database and relaxing it with the learned potential PET-OMat"}, "values": {"has_imaginary_modes": null, "highest_frequency_cm-1": 287, "optical_frequencies_at_gamma_cm-1": [32, 42, 43, 58, 59, 60, 74, 75, 78, 87, 97, 108, 108, 119, 119, 149, 166, 190, 196, 200, 217, 222, 227, 229, 250, 265, 276], "highest_longitudinal_frequency_at_gamma_cm-1": 279, "frequencies_at_zone_boundary_cm-1": {"q = (0, 0, 1/2)": [3, 18, 34, 35, 43, 45, 54, 56, 60, 71, 73, 76, 87, 95, 108, 110, 119, 119, 158, 159, 190, 196, 200, 213, 225, 229, 246, 250, 265, 276], "q = (1, 0, 1/2)": [14, 32, 44, 49, 49, 51, 52, 63, 63, 64, 70, 81, 82, 97, 110, 111, 117, 121, 157, 174, 191, 193, 199, 223, 223, 226, 230, 252, 263, 283], "q = (1, 0, 0)": [22, 25, 38, 41, 42, 53, 54, 65, 65, 66, 69, 84, 86, 94, 111, 112, 119, 123, 166, 167, 191, 192, 199, 216, 219, 226, 238, 252, 262, 287], "q = (1/2, 1/2, 0)": [24, 28, 31, 42, 45, 47, 52, 62, 70, 74, 78, 82, 93, 96, 104, 105, 117, 119, 151, 166, 205, 206, 210, 210, 221, 223, 250, 254, 271, 274], "q = (1/2, 1/2, 1/2)": [29, 31, 34, 44, 45, 50, 53, 62, 67, 72, 77, 81, 92, 95, 104, 105, 116, 118, 157, 159, 203, 205, 209, 212, 225, 226, 250, 253, 266, 268]}, "dispersion_cm-1": {"(ζ, 0, 0)": {"ζ = 0": [0, 0, 0, 32, 42, 43, 59, 59, 60, 74, 75, 78, 87, 101, 108, 108, 119, 129, 161, 166, 190, 196, 200, 222, 226, 229, 239, 250, 265, 278], "ζ = 1/2*": [15, 17, 37, 37, 41, 47, 53, 57, 62, 72, 76, 78, 85, 104, 108, 109, 117, 127, 163, 167, 189, 195, 200, 220, 221, 228, 238, 251, 264, 283], "ζ = 1": [22, 25, 38, 41, 42, 53, 54, 65, 65, 66, 69, 84, 86, 94, 111, 112, 119, 123, 166, 167, 191, 192, 199, 216, 219, 226, 238, 252, 262, 287]}, "(0, ζ, 0)": {"ζ = 0": [0, 0, 0, 32, 42, 43, 58, 59, 60, 75, 78, 81, 87, 97, 108, 109, 119, 119, 149, 166, 190, 197, 217, 222, 227, 229, 250, 265, 276, 277], "ζ = 1/2*": [17, 30, 34, 43, 45, 50, 53, 56, 69, 75, 76, 87, 90, 96, 97, 112, 115, 120, 150, 166, 203, 207, 209, 211, 220, 226, 249, 255, 264, 286], "ζ = 1": [22, 25, 38, 41, 42, 53, 54, 65, 65, 66, 69, 84, 86, 94, 111, 112, 119, 123, 166, 167, 191, 192, 199, 216, 219, 226, 238, 252, 262, 287]}, "(0, 0, ζ)": {"ζ = 0": [0, 0, 0, 32, 42, 43, 59, 59, 60, 74, 75, 78, 87, 97, 108, 108, 119, 120, 150, 166, 190, 196, 200, 219, 222, 229, 245, 250, 265, 277], "ζ = 1/4*": [-2, 11, 23, 33, 43, 44, 56, 58, 60, 72, 74, 77, 87, 96, 108, 109, 119, 120, 152, 164, 190, 196, 200, 215, 224, 229, 245, 250, 265, 276], "ζ = 1/2": [3, 18, 34, 35, 43, 45, 54, 56, 60, 71, 73, 76, 87, 95, 108, 110, 119, 119, 158, 159, 190, 196, 200, 213, 225, 229, 246, 250, 265, 276]}}, "density_of_states": {"bin_width_cm-1": 20, "percent_of_modes": [2, 9, 16, 12, 8, 13, 2, 3, 3, 5, 8, 8, 5, 5, 1]}, "mean_frequency_cm-1": 130, "mean_frequency_by_element_cm-1": {"U": 101, "Br": 100, "Cl": 174}, "debye_temperature_of_the_mean_frequency_K": 249, "widest_gap_cm-1": 19, "branch_groups": [{"branches": 18, "range_cm-1": [0, 130], "kinetic_energy_percent": {"Br": 49, "Cl": 26, "U": 26}}, {"branches": 2, "range_cm-1": [149, 174], "kinetic_energy_percent": {"Br": 85}}, {"branches": 10, "range_cm-1": [189, 287], "kinetic_energy_percent": {"Cl": 72, "Br": 16, "U": 12}}], "zero_point_energy_meV_per_atom": 24.1, "vibrational_free_energy_meV_per_atom": {"50 K": 22, "100 K": 15, "200 K": -13, "298 K": -53, "600 K": -217, "1000 K": -495}, "vibrational_entropy_J_per_K_mol_atoms": {"50 K": 9.0, "100 K": 19.3, "200 K": 33.8, "298 K": 43.1, "600 K": 60.1, "1000 K": 72.8}, "isochoric_heat_capacity_J_per_K_mol_atoms": {"50 K": 11.5, "100 K": 18.3, "200 K": 22.7, "298 K": 23.9, "600 K": 24.7, "1000 K": 24.8}, "isochoric_specific_heat_at_298_K_J_per_g_K": 0.255, "mean_on_site_force_constant_N_per_m": {"U": 214, "Br": 66, "Cl": 76}, "rms_displacement_along_one_axis_at_298_K_Å": null, "rms_displacement_along_one_axis_at_0_K_Å": null, "rms_displacement_by_axis_at_298_K_Å": null}, "ground_state": {"method": "r²SCAN+rVV10", "program": "dft", "energy_above_hull_meV_per_atom": 6, "magnetic_order": "antiferromagnetic", "kind_of_order_is_decided_in_this_method": false}, "notes_on_the_results": {"notes": ["No mode is imaginary at the wavevectors that were calculated. Between them the interpolation dips to 4i cm⁻¹ in a few modes, which is probably its own error.", "The mode of 3 cm⁻¹ at q = (0, 0, 1/2) is within the calculation's noise of zero, and so might be imaginary.", "The zone's boundary is listed only where a wave doubles the cell. The softest mode there has 48% of its kinetic energy on U, 37% on Br and 15% on Cl, and moves the atoms mostly along b. Br moves furthest.", "The displacements are unsettled and may be far off, and the sums at 50 to 200 K are less sure than the rest, since they rest on the longest waves, which the interpolation makes too soft.", "The forces are those of its calculated antiferromagnetic order at 0 K.", "The dispersion's lines are in the reciprocal axes of the conventional cell, and run from Γ up to the wave that doubles the primitive cell. A point with * is interpolated, which is least sure for the lowest branches, and can make a real mode imaginary. At ζ = 0 the longitudinal modes have their shift for that direction. Here the interpolation may well make the lowest modes too soft.", "The remaining notes are on the crystal's structure and ground state.", "The magnetic order is undecided, since the lowest states are too close to rank with confidence.", "The gap depends on the order: in r²SCAN+rVV10 and on the same k-points, another state, with a net moment of 2.0 μB per formula unit, has a gap that is 0.07 eV narrower."]}, "run_times": {"this_property": ["r²SCAN+rVV10 single point, 78 runs (spin-polarised): from 5.1 min (20 atoms, 96 k-points) to 73 min (40 atoms, 48 k-points) on 16 vCPUs, summing to 41 h.", "PBEsol+U single point, 4 runs (20 atoms, spin-polarised): from 18 s (9 k-points, light settings) to 72 s (18 k-points) on 4 vCPUs, summing to 2.9 min.", "PBEsol+U search for the lowest filling of the orbitals, 2 runs (20 atoms, 9 k-points, spin-polarised, light settings): 15 s to 4.1 min each on 4 vCPUs (Intel Xeon).", "PBEsol+U relaxation, 2 runs (20 atoms, spin-polarised): 53 s (72 k-points, 2 steps) and 2.0 min (18 k-points, 17 steps) on 16 vCPUs (AMD EPYC).", "PBEsol+U single point with band energies, 2 runs (20 atoms, 72 k-points, spin-polarised): 25 s (bands at 32 k-points) and 32 s (bands at 50 k-points) on 16 vCPUs (AMD EPYC).", "PBEsol+U DFPT permittivity and Born charges with their ground state (20 atoms, 30 k-points, 48-point k-mesh for the field's response in a reduced basis, spin-polarised): 8.4 min on 16 vCPUs (Intel Xeon).", "phonopy, phonon spectrum and thermal properties from given force constants (10 atoms): 3 s on 4 vCPUs (AMD EPYC).", "phonopy, phonon density of states from given force constants (10 atoms): 2 s on 4 vCPUs (AMD EPYC).", "phonopy, phonon dispersion from given force constants (10 atoms): 2 s on 4 vCPUs (AMD EPYC).", "Together these used 659 vCPU-hours."]}}